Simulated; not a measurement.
{"formula": "LaCuO3", "space_group": "Pbcm", "property": "electronic permittivity and Born charges", "method": {"name": "HSE06 perturbation theory, with the ions held, on the structure from r²SCAN", "program": "dft", "known_error": "In our tests of HSE06 on 19 crystals without moments, the electronic permittivity was typically 2% from the measured one, and at worst 35% too low."}, "notes": ["The indices and the reflectance, at normal incidence, hold well below the gap and above the vibrations, and the polarisability is by Clausius and Mossotti's relation. A single permittivity is a mean over directions, and the single index and the reflectance follow from the mean electronic permittivity. The principal indices are listed lowest first, and the birefringence is their spread.", "Tensors have x along a and y in the plane of a and b, and a Born tensor is that of the atom at its site's listed position, with a row for each direction of the field. An element's sites are numbered in the structure's order.", "The structure's stability wasn't tested in HSE06.", "The remaining notes are on the crystal's structure and ground state.", "In our tests on oxides and fluorides of Cu or Ag that is beyond divalent, the gap in r²SCAN was typically 45 to 65% narrower than HSE06's, which may itself be too wide."], "caution": "Some of these results are doubtful; see the notes after them.", "structure": {"cell": {"a": 4.028, "b": 12.725, "c": 5.422}, "sites": [["La", "4d", 0.2406, 0.0858, 0.25], ["Cu", "4d", 0.4008, 0.826, 0.25], ["O", "4c", 0.3856, 0.25, 0], ["O", "8e", 0.2464, 0.5848, 0.5175]], "relaxed_in": "r²SCAN", "starting_structure": "a calculated one from the Alexandria database"}, "values": {"electronic_permittivity": 5.09, "refractive_index": 2.26, "principal_refractive_indices": [1.996, 2.23, 2.511], "birefringence": 0.515, "reflectance_below_the_gap": 0.149, "electronic_polarisability_Å3_per_formula_unit": 9.57, "electronic_permittivity_tensor": [[3.98, 0, 0], [0, 4.97, 0], [0, 0, 6.31]], "born_charges_e": [{"site": "La", "mean": 4.32, "tensor": [[4.36, 0.8, 0], [0.17, 4.44, 0], [0, 0, 4.16]]}, {"site": "Cu", "mean": 1.81, "tensor": [[0.72, -0.5, 0], [-1.04, 1.72, 0], [0, 0, 3.0]]}, {"site": "O1", "mean": -1.86, "tensor": [[-1.07, 0, 0], [0, -2.1, -0.46], [0, -1.02, -2.41]]}, {"site": "O2", "mean": -2.14, "tensor": [[-2.01, 0.05, -0.34], [-0.27, -2.03, -0.41], [-0.61, -0.61, -2.37]]}]}, "ground_state": {"method": "r²SCAN", "program": "dft", "energy_above_hull_meV_per_atom": 23, "magnetic_order": "none"}, "notes_on_the_results": {"notes": ["Where the gap without exact exchange is narrow or closed, as it is here, HSE06's electronic permittivity can be far off.", "The remaining notes are on the crystal's structure and ground state.", "The crystal lies 23 meV per atom above another structure of this formula, a measured one (COD 1551940) in space group R-3c."]}, "run_times": {"this_property": ["HSE06 single point (20 atoms, 32 k-points): 36 s on 16 vCPUs (Intel Xeon).", "HSE06 DFPT permittivity and Born charges with their ground state (20 atoms, 32 k-points, further k-points of its own for the field's response): 3.0 min on 32 vCPUs (Intel Xeon).", "Together these used 1.8 vCPU-hours."]}}